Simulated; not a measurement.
{"step": "Mo(CO)5* → Mo(CO)4* + CO*", "face": "hexagonal MoSi₂(10-11)", "about": "Part of a network of reactions for the thermal atomic layer deposition of MoSi2 on itself. The slab was cut from the crystal at rev-vdW-DF2's lattice (a = 4.612, c = 6.600 Å), and is 6.8 Å thick, with its lowest 45% of atoms held and Si outermost. In rev-vdW-DF2 it had the lowest surface energy, by only 0.7%, of 24 endings of 6 low-index faces that aren't polar, each in its smallest cell, at chemical potentials midway between those of the film's equilibria with its two neighbouring solids. In rev-vdW-DF2's tests of this slab with Cl, CO and an adatom, a finer k-mesh than the energies' moved an energy of adsorption by up to 0.02 eV (1.5%), a wider cell (where the site was the same) by 0.02 eV (1.3%), and more held layers by 0.03 eV (2.0%), where the percentages are of those energies' mean size. The solid MoSi2 of a cycle's reactions is the usual form, against which this one's static energy is +0.028 eV an atom in rev-vdW-DF2. The film is taken to be this form of the crystal, though it may grow in another, or be amorphous.", "method": "Plane-wave PAW DFT in our DFT code. rev-vdW-DF2 made the structures and vibrations, from starts that learned potentials proposed, and r²SCAN+rVV10, optB88-vdW and RPBE are single points on those structures. optB88-vdW is close kin to rev-vdW-DF2, so their agreement shows little, and RPBE has no dispersion, so it binds large fragments too weakly. A star marks what is adsorbed. Each fragment is alone in its cell on a clean face, where a film that grows is crowded and rough. Energies are electronic, with no zero-point energy unless they say so. The slab is Mo30Si70, with its lowest 45 atoms held, in a cell of 1.78 nm² by 25 Å, with a dipole correction. Its k-mesh is 2×2 shifted for structures and 2×2 shifted for energies, which are extrapolated from a Gaussian smearing of 0.2 eV. Each energy had a search for lower electronic states. rev-vdW-DF2's also tested for a magnet, and the other methods have spin only where it found one. Wavenumbers are with the slab held still, so by the reduced mass the stretch of a bond to one of its atoms is too low, by up to about half where that atom is much the lighter. Reactants and products are each at their lowest found, and apart, from runs that aren't among those timed here. Atoms count as bonded within 1.22 times the sum of their covalent radii plus 0.1 Å, and hollows of different stacking aren't told apart.", "search": "The learned potential PET-MAD began 18 scans and 40 guesses with the bonds half made, and refined the lowest, which it also tried at 24 other places. Another learned potential climbed from 32 copies of the lowest tops. DFT tried 2 of the lowest paths, and a lower one may exist. Moves between sites and conformers are taken to be faster than the step. One calculator jumped between all these structures, which is the likely cause of any warning on its trajectory's energy.", "known_errors": ["Against 15 barriers of small molecules on Ru, Rh, Ir and NiAl, derived from measurements (three are those of functionals that match molecular beams, one of them RPBE), the mean absolute error was 0.41 eV (46% of the mean size) in rev-vdW-DF2, 0.50 (55%) in r²SCAN+rVV10, 0.35 (39%) in optB88-vdW and 0.16 (18%) in RPBE. On average rev-vdW-DF2 put the 7 from the gas 0.56 eV (77%) too low, the 5 splittings on the surface 0.29 eV (31%) too low and the 3 recombinations 0.28 eV (22%) too high. In rev-vdW-DF2, 29 differences between them of over 0.2 eV (0.87 on average) were 58% off, and 86% had the right sign. So rev-vdW-DF2 missed our pass mark (0.2 eV and 25%, with differences under 50% off and 85% right in sign). RPBE met it. Trends between faces are barely tested. No measured case had a halogen, a precursor or a large ligand, or was on Mo or a silicide.", "In all 26 whole reactions that were checked against tabulated enthalpies (of metal halides, carbonyls and RuO₄), all four methods put the way from the gaseous precursor to the film too far uphill, by a mean 1.6 to 1.9 eV a molecule (47% to 57% of the mean size). Their spread doesn't show this error, and how it's shared among the steps is unknown.", "A random 162 steps were searched again on PET-MAD alone, about three times as hard and from another seed. In rev-vdW-DF2 its top was over 0.1 eV lower (about 14% of a typical barrier) in 24, and that much higher in 11. Only 10 of the lower ones were converged saddles that lead to the products, and those were at most 0.5 eV lower.", "As a test of the program alone, VASP made r²SCAN+rVV10 single points on the same structures for 1099 steps of smaller fragments without spin. Its barriers differed from our DFT code's by a mean 0.004 eV (0.6% of their mean size), and by at most 0.03."], "outcome": "The top is a saddle that was converged on DFT's forces, with a negative curvature along its mode. DFT relaxations from its two sides gave the structures before and after it. Those could stop at 0.05 eV/Å, so either may be a shelf and no true minimum.", "top_above_the_reactants_eV": {"rev-vdW-DF2": 0.35, "r²SCAN+rVV10": 0.46, "optB88-vdW": 0.33, "RPBE": 0.23, "range": "0.23 eV, 67% of their mean size (0.13 eV without RPBE)"}, "reaction_energy_eV": {"rev-vdW-DF2": -0.66, "r²SCAN+rVV10": -0.55, "optB88-vdW": -0.61, "RPBE": -1.1, "range": "0.55 eV, 75% of their mean size (0.11 eV without RPBE)", "signs": "agree"}, "rates": {"about": "By transition-state theory, at kT/h over the highest in free energy of the top and the two sides, with no tunnelling, diffusion or count of equivalent paths. Where two fragments meet, a constant is per site, and is to be multiplied by both coverages. The adsorbate's atoms vibrate harmonically on a rigid slab, with imaginary modes and those under 50 cm⁻¹ raised to that, which understates the entropy of what is loosely bound.", "°C": [200, 300, 400], "forward": {"rev-vdW-DF2_zero_point_change_to_the_top_eV": -0.02, "rev-vdW-DF2_prefactor_over_the_top_at_300_°C_per_s": "1.5e+13", "log10_rate_constant_per_s": {"rev-vdW-DF2": [9.6, 10.3, 10.7], "r²SCAN+rVV10": [8.5, 9.3, 9.9], "optB88-vdW": [9.8, 10.4, 10.9], "RPBE": [10.9, 11.3, 11.6], "range": [2.4, 2.0, 1.7], "range_without_RPBE": [1.3, 1.1, 1.0]}}, "backward": {"rev-vdW-DF2_zero_point_change_to_the_top_eV": -0.02, "rev-vdW-DF2_prefactor_over_the_top_at_300_°C_per_s": "5.4e+11", "log10_rate_constant_per_s": {"rev-vdW-DF2": [1.2, 3.0, 4.3], "r²SCAN+rVV10": [1.2, 3.0, 4.3], "optB88-vdW": [1.9, 3.6, 4.8], "RPBE": [-2.3, 0.2, 1.9], "range": [4.2, 3.4, 2.9], "range_without_RPBE": [0.7, 0.6, 0.5]}}}, "in_rev-vdW-DF2": {"apart": {"Mo(CO)5*": "Mo to 2 Mo and 2 Si; C to 1 Mo; O to 1 Si; C to 1 Mo and 1 Si; O to 2 Si", "Mo(CO)4*": "Mo to 1 Mo and 4 Si; C to 1 Mo and 1 Si; O to 1 Mo and 1 Si", "CO*": "C to 1 Mo"}, "along_the_path": {"before": {"eV_against_the_top_on_the_structures_mesh": -0.09, "parting_Mo1–C2_Å": 2.52, "bonded": "Mo to 2 Mo and 2 Si; C to 1 Mo and 1 Si (×2); O to 1 Mo; O to 2 Si"}, "top": {"eV_against_the_top_on_the_structures_mesh": 0.0, "parting_Mo1–C2_Å": 2.71, "bonded": "Mo to 2 Mo and 2 Si; C to 1 Mo and 1 Si (×2); O to 2 Si"}, "after": {"eV_against_the_top_on_the_structures_mesh": -0.73, "parting_Mo1–C2_Å": 3.19, "bonded": "Mo to 2 Mo and 2 Si; C to 1 Mo; C to 1 Mo and 1 Si; O to 2 Si"}}, "at_the_top": {"bonds_to_the_slab_Å": {"Mo1–Si(s)": [2.51, 2.61], "Mo1–Mo(s)": [2.92, 3.42], "C2–Si(s)": [2.0], "C2–Mo(s)": [2.26], "C10–Si(s)": [1.83], "C10–Mo(s)": [2.24], "O11–Si(s)": [1.82, 1.88]}, "own_bonds_Å": {"C2–O3": 1.21, "Mo1–C4": 2.03, "C4–O5": 1.15, "Mo1–C6": 2.04, "C6–O7": 1.15, "Mo1–C8": 1.98, "C8–O9": 1.16, "Mo1–C10": 2.18, "C10–O11": 1.5}, "bader_charge_e": -2.84, "bader_charges_e": {"Mo1": 1.11, "C2": 0.14, "O3": -1.06, "C4": 0.89, "O5": -1.1, "C6": 0.84, "O7": -1.11, "C8": 0.79, "O9": -1.1, "C10": -0.87, "O11": -1.37}, "work_function_eV": {"clean": 5.08, "with_it": 5.28}, "d_band_centre_of_the_bonded_atoms_when_clean_eV": -0.18, "largest_move_of_a_slab_atom_Å": 0.6, "wavenumbers_cm-1": "147i 44 58 65 78 83 103 121 153 163 187 257 318 368 378 392 398 411 423 432 438 442 477 495 509 536 542 679 800 1533 1938 1968 1996", "structure_Å": "Mo1 0.00 0.00 1.14; C2 -0.96 -2.51 0.78; O3 -1.91 -2.62 1.53; C4 0.78 -1.40 2.39; O5 1.31 -2.13 3.11; C6 -1.69 0.26 2.25; O7 -2.61 0.42 2.92; C8 0.76 1.25 2.48; O9 1.17 1.92 3.33; C10 1.88 -0.58 0.20; O11 3.08 0.30 0.43; Mo(s) 0.83 0.08 -1.66; Mo(s) -1.84 -1.74 -1.16; Si(s) -1.67 0.80 -0.56; Si(s) 0.60 2.30 0.06; Si(s) 0.08 -4.10 0.15; Si(s) 2.53 -2.18 -0.43; Si(s) 3.03 1.34 -1.07; Si(s) 4.76 -0.48 0.05"}}, "notes": ["Whatever has over nine atoms other than H is in a wider cell than the rest. Each energy is taken against its own cell's clean slab."], "notes_on_the_results": {"doubts": ["Mo(CO)5* moves an atom of the slab by 1.01 Å, so it doesn't simply lie on the face as that was cut."]}, "run_times": ["a search for a fragment's poses with the learned potential PET-MAD (111 atoms): 1,185 s on 16 vCPUs (AMD EPYC).", "a search for a step's saddles with the learned potential PET-MAD (111 atoms): 1,635 s on 16 vCPUs (AMD EPYC).", "rev-vdW-DF2 search for a saddle and its ends in our DFT code, with the learned potential PET-MAD choosing the steps, 2 runs (111 atoms): 709 to 1,058 s each on 16 vCPUs (Intel Xeon).", "rev-vdW-DF2 relaxation of a slab in our DFT code (100 atoms): 159 s on 16 vCPUs (Intel Xeon).", "rev-vdW-DF2 single point on a slab in our DFT code, with a search for lower electronic states, 3 runs (100 to 111 atoms): 22 to 260 s each on 16 vCPUs (AMD EPYC, Intel Xeon).", "r²SCAN+rVV10 single point on a slab in our DFT code, with a search for lower electronic states, 2 runs (100 to 111 atoms): 100 to 117 s each on 16 vCPUs (AMD EPYC).", "optB88-vdW single point on a slab in our DFT code, with a search for lower electronic states, 2 runs (100 to 111 atoms): 34 to 45 s each on 16 vCPUs (AMD EPYC).", "RPBE single point on a slab in our DFT code, with a search for lower electronic states, 2 runs (100 to 111 atoms): 27 to 43 s each on 16 vCPUs (AMD EPYC, Intel Xeon).", "searches for saddles and their ends with a learned potential, and not DFT (111 atoms): 36 s on one shared H100.", "rev-vdW-DF2 force constants of an adsorbate by finite differences in our DFT code, 2 runs (111 atoms): 1,090 to 1,190 s each on 16 vCPUs (Intel Xeon)."]}